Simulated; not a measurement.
{"formula": "ScAgAl", "space_group": "P6_3/mmc", "property": "electric field gradients and quadrupole couplings", "method": {"name": "r²SCAN", "program": "dft", "known_error": "In our tests on 74 crystals, 83 quadrupole couplings of various elements lay typically 10% from the measured ones, and within 25% four times in five, though small ones can be far off."}, "notes": ["The gradients are for atoms at rest. Vzz is the tensor's principal value of largest size. A coupling is the size of eQVzz/h, for the isotope's tabulated quadrupole moment Q (Stone, IAEA, INDC(NDS)-0833, 2021)."], "caution": "Some of these results are doubtful; see the notes after them.", "values": {"sites": {"Sc": {"Vzz_1e21_V_per_m2": -1.81, "asymmetry": 0.0, "isotope": "45Sc", "quadrupole_coupling_size_MHz": 9.65, "highest_NQR_line_MHz": 2.07}, "Ag": {"Vzz_1e21_V_per_m2": 9.05, "asymmetry": 0.0}, "Al": {"Vzz_1e21_V_per_m2": 3.76, "asymmetry": 0.0, "Vzz_axis": "along c", "isotope": "27Al", "quadrupole_coupling_size_MHz": 13.3, "highest_NQR_line_MHz": 4.0}}}, "structure": {"cell": {"a": 4.509, "c": 6.373}, "sites": [["Sc", "2a", 0, 0, 0], ["Ag", "2c", "1/3", "2/3", 0.25], ["Al", "2d", "1/3", "2/3", 0.75]], "relaxed_in": "r²SCAN", "starting_structure": "a calculated one from the Alexandria database"}, "ground_state": {"method": "r²SCAN", "program": "dft", "energy_above_hull_meV_per_atom": 38, "magnetic_order": "none"}, "notes_on_the_results": {"notes": ["By Löwdin's projections, Al's p orbital along the axis of Vzz holds 0.82 electrons, and the two across it 1.01 each on average. These counts move charge from anions to cations, so they compare only between sites with like neighbours, and to about 0.03 electron. In our tests an imbalance of under 0.2 electron followed the gradient poorly.", "At Sc and Ag, a coarser mesh of k-points may change the gradient by up to a quarter, or by 0.04 × 10²¹ V/m² where it is small.", "The remaining notes are on the crystal's structure and ground state.", "Another structure of this formula, one from Alexandria in space group P-6m2, lies 15 meV per atom below the crystal."]}, "run_times": {"this_property": ["r²SCAN single point with electric field gradients, 2 runs (6 atoms): 16 s (1,960 k-points) and 26 s (4,212 k-points) on 4 vCPUs (Intel Xeon).", "r²SCAN single point (6 atoms, 968 k-points): 12 s on 4 vCPUs (Intel Xeon).", "Together these used 3.6 vCPU-minutes."]}}